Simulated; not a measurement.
{"formula": "Bi2Te3", "space_group": "R-3m", "property": "point defect", "of": {"defect": "Zr on Bi's site"}, "method": {"name": "HSE06 supercell at one k-point, with the atoms relaxed from where r²SCAN+rVV10 left them after a search in PBEsol, and corrected for its size, with r²SCAN+rVV10's changes of energy in a larger supercell of 95 atoms", "program": "VASP 6.6.1, with our DFT code for the band gap and the permittivities, and pydefect 0.10.1 for the correction", "known_error": "Twenty donors' levels were 0.13 eV from measured ones on average, but the eight deeper than 0.1 eV were 0.3 off and the worst 1.2; those tests had no larger supercell and no relaxation in the hybrid."}, "notes": ["Charges from +1 to −1 were calculated, in a supercell of 50 atoms whose images lie 11.6 Å apart. There, at one mean-value k-point, away from Γ, VASP relaxed ten defect structures with PBEsol, and then, with r²SCAN+rVV10, the best at each charge that the defect held. A relaxation stops, often at its first step in the second functional, once it is predicted to gain under 4 meV more in the first or 8 meV in the second, and that gain is counted. One that runs out of steps may have up to 50 meV left. The size correction (after Kumagai and Oba) uses a static permittivity of 23 to 101 by axis.", "Where Zr has a partly filled d or f shell, its levels are less sure, since its starting structures and spins are r²SCAN's, and a hybrid too can misplace such a shell.", "A DX centre isn't ruled out, since the search has missed that deep state of charge −1 in other such donors. Places off the site weren't searched at a charge of +1, and so small an ion may lie lower at one. Only the nearest neighbours are listed, so longer bonds may be left out.", "A shallow level's depth isn't the hybrid's own, since the model takes its mass and permittivity from the study in r²SCAN.", "The remaining notes are on the crystal's structure and ground state.", "The ground state's two gaps alone don't show whether spin–orbit coupling has inverted the bands.", "Without spin–orbit coupling, the gap in r²SCAN+rVV10 of a compound of Pb, Bi or Po can be far wider than the real one, as it is in PbTe and Bi₂Te₃.", "With spin–orbit coupling a gap in r²SCAN+rVV10 is usually too narrow, unless the bands are inverted, so it needn't be nearer the real one than the gap without."], "caution": "Some of these results are doubtful; see the notes after them.", "structure": {"cell": {"a": 4.393, "c": 31.468}, "sites": [["Bi", "6c", 0, 0, 0.3982], ["Te", "3a", 0, 0, 0], ["Te", "6c", 0, 0, 0.2141]], "relaxed_in": "r²SCAN+rVV10", "starting_structure": "a measured one from the Crystallography Open Database"}, "values": {"host_band_gap_eV": 0.87, "stable_charges": [1, 0], "further_charges_may_be_stable": true, "transition_levels": [{"charges": "+1/0", "above_valence_band_eV": 0.87, "below_conduction_band_eV": 0.0, "kind": "shallow donor"}]}, "ground_state": {"method": "r²SCAN+rVV10", "program": "our DFT code", "energy_above_hull_meV_per_atom": 0, "magnetic_order": "none"}, "notes_on_the_results": {"notes": ["VASP then relaxed the perfect cell and two of the defect's structures in HSE06, on the same lattice but without dispersion forces. The perfect cell's atoms moved by up to 0.04 Å, which gained 0.05 eV, and the defect's structures were given the same moves beforehand. The valence-band top is the perfect cell's highest level, moved by r²SCAN's step from its k-point to the true top. The gap of 0.87 eV is HSE06's by our DFT code on r²SCAN's structure, plus the 0.01 eV by which relaxing widened it at the cell's k-point. These values leave out spin–orbit coupling, which narrows the ground state's gap by 0.63 eV.", "With r²SCAN+rVV10, VASP also relaxed the states that are stable or nearly so in a larger supercell, of 95 atoms whose images lie 15.2 Å apart, and corrected them likewise. That changed their energies by −0.15 eV at +1. HSE06 wasn't run in that cell, and its energies at those charges are given the same changes.", "As the Fermi level rises through the gap, the defect's charge goes from +1 to 0. (+1/0) is shallow: no deeper state of its electron was found, and a hydrogen-like model with a calculated band mass of 0.18 free-electron masses binds it by under 0.01 eV. No negative state was found to be stable in the gap.", "Counting from the valence-band top, the study from r²SCAN+rVV10's energies, in HSE06's gap of 0.86 eV on r²SCAN's structure, has (+1/0) shallow, under 0.01 eV from the conduction-band bottom by a hydrogen-like model.", "At a charge of +1, it has 6 Te at 2.90 to 2.96 Å, where Bi had 6 Te at 3.05 to 3.24 Å.", "In HSE06 some of the charge is in a band at a charge of 0, so that state is left out.", "The defect's own relaxation in HSE06 gained 0.01 eV at +1.", "These further numbers aren't settled. A state at a charge of 0 isn't counted, since some of the charge is in a band. If it is counted, then by HSE06's own states, at +1 and 0, (+1/0) lies 0.34 eV inside the conduction band. The energy of so spread an electron depends on the cell. At its one k-point, the perfect crystal's lowest empty level lies 0.23 eV above the conduction-band bottom, and the electron gains up to 0.07 eV by exchange with itself.", "The remaining notes are on the crystal's structure and ground state.", "Learned potentials relaxed some other structures of this formula and put them higher, and DFT didn't calculate them, so one may still be lower."]}, "run_times": {"this_property": ["Our DFT code, r²SCAN single point, 2 runs (5 atoms): 4 s (64 k-points) and 5 s (338 k-points) on 4 vCPUs (AMD EPYC).", "Our DFT code, r²SCAN single point with band energies, 3 runs (5 atoms): from 5 s (144 k-points, bands at 23 k-points) to 10 s (144 k-points, bands at 94 k-points) on 4 vCPUs (AMD EPYC), summing to 21 s.", "Our DFT code, HSE06 single point with band energies (5 atoms, 100 k-points, bands at 6 k-points): 66 s on 16 vCPUs (AMD EPYC).", "Our DFT code, r²SCAN DFPT Γ-point phonons, permittivity and Born charges with their ground state (5 atoms, 338 k-points, 3,136-point k-mesh for the density and further k-points of its own for the field's response): 84 s on 16 vCPUs (AMD EPYC).", "pydefect, finite-size charge corrections, 12 runs: 2 to 3 s each on 4 vCPUs, summing to 26 s.", "Its runs, timed or not, include those on the perfect crystal, and the semilocal search for the defect's structures."]}}